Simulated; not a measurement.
{"formula": "AuSbSe3", "space_group": "C2/m", "property": "band gap under pressure", "method": {"name": "r²SCAN+rVV10, from cells of slightly less and more volume with the shape and atoms relaxed, at 0 K", "program": "dft", "known_error": "In our tests of r²SCAN on nine mostly stiff crystals without moments, the gap's dE/d ln V was on average 1.0 eV from the measured one and its dE/dP 7 meV per GPa, though a soft crystal's error per GPa can be many times that."}, "notes": ["The slopes leave out spin–orbit coupling, which can change them.", "The remaining notes are on the crystal's structure and ground state.", "Without spin–orbit coupling, a narrow gap in r²SCAN+rVV10 of a compound of Sb, Te, Hg or Tl can be too wide as well as too narrow."], "structure": {"cell": {"a": 7.119, "b": 11.38, "c": 7.518, "beta": 117.78}, "sites": [["Au", "4g", 0, 0.1718, 0], ["Sb", "4h", 0, 0.1772, 0.5], ["Se", "4i", 0.0276, 0, 0.2177], ["Se", "8j", 0.0446, 0.3273, 0.2581]], "relaxed_in": "r²SCAN+rVV10", "starting_structure": "a calculated one from the Open Quantum Materials Database"}, "values": {"gap_slope_with_pressure_meV_per_GPa": -162, "gap_slope_with_log_volume_eV": 3.97, "least_direct_gap_slope_with_log_volume_eV": 1.94, "hydrostatic_bulk_modulus_GPa": 24.6}, "ground_state": {"method": "r²SCAN+rVV10", "program": "dft", "energy_above_hull_meV_per_atom": 58, "band_gap_eV": 0.24, "band_gap_with_spin_orbit_eV": 0.25, "magnetic_order": "none"}, "notes_on_the_results": {"notes": ["With 1% less and more volume (steps of 0.01 in ln V), and the shape and atoms relaxed, the pressure changes by +0.25 and −0.24 GPa, which is a bulk modulus of 24.6 GPa. Each 1% of volume changes a by 0.23%, b by 0.54% and c by 0.09%, and the angles too.", "The r²SCAN+rVV10 gap changes by −40 meV when squeezed and by +39 meV when stretched, so dE/d ln V is 3.97 eV and dE/dP is −161.6 meV per GPa.", "The least direct gap changes by −19 meV when squeezed and by +20 meV when stretched, so its dE/d ln V is 1.94 eV and its dE/dP is −78.8 meV per GPa."]}, "run_times": {"this_property": ["r²SCAN+rVV10 relaxation in a fixed cell, 9 runs (10 atoms, 160 k-points): from 8 s (1 step) to 27 s (6 steps) on 16 vCPUs (AMD EPYC), summing to 2.8 min.", "r²SCAN+rVV10 single point with band energies, 3 runs (10 atoms, 84 k-points, bands at 153 k-points): 14 to 17 s each on 16 vCPUs (AMD EPYC), summing to 46 s.", "Together these used 57 vCPU-minutes."]}}